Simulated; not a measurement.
{"formula": "BaMnCuAs2", "space_group": "I-4m2", "property": "magnetocrystalline anisotropy and orbital moments", "method": {"name": "r²SCAN with spin–orbit coupling, in the projected form, by second variation, summed by tetrahedra", "program": "dft", "known_error": "On 20 ferromagnetic metals in our tests, given their measured structures and orders, it had the measured easy direction for 16 and the anisotropy constant within a factor of two for 10, but another order can reverse its sign. r²SCAN has no unique form for spins that can tilt. On 60 random magnets with small cells, in the DFT code but with smearing, older PAW data and coarser k-meshes, the spin–orbit part in its multicollinear form, which we trust less, differed from the projected form's by a median of 21%, and had the other sign for 6. In the projected form, second variation came within 10% of self-consistent runs for 56 of the 58 of those that had both."}, "notes": ["The anisotropy is for 0 K, and includes the dipolar energy. We haven't tested the orbital moments against measurements.", "The remaining notes are on the crystal's structure and ground state.", "r²SCAN can give a metal moments that are too large, or that the real one lacks, and can choose the wrong order."], "structure": {"cell": {"a": 4.141, "c": 12.908}, "sites": [["Ba", "2a", 0, 0, 0], ["Mn", "2c", 0, 0.5, 0.25], ["Cu", "2d", 0, 0.5, 0.75], ["As", "4e", 0, 0, 0.3575]], "relaxed_in": "r²SCAN", "starting_structure": "a calculated one from the Alexandria database"}, "values": {"anisotropy_constant_MJ_per_m3": -0.14, "anisotropy_energy_meV_per_magnetic_atom": -0.094, "easy_plane_at_right_angles_to": "c", "direction_is_clear_of_the_k_point_error": true, "field_that_turns_it_out_of_the_plane_T": 0.82, "spin_magnetisation_T": 0.42, "orbital_moments_μB": {"spins along c": {"Ba": -0.002, "Mn": 0.015, "As": 0.004}, "spins along a": {"Ba": -0.001, "Mn": 0.016, "As": 0.006}}}, "ground_state": {"method": "r²SCAN", "program": "dft", "energy_above_hull_meV_per_atom": 4, "magnetic_order": "ferromagnetic"}, "notes_on_the_results": {"notes": ["Spin–orbit coupling is added to the collinear state by second variation. In r²SCAN the spin moments within atomic spheres are Ba 0.04, Mn 3.83, Cu −0.03, As −0.09 μB.", "The spins lie in the plane at right angles to c. Along c they cost 0.094 meV per magnetic atom more, so K = −0.137 MJ/m³, to within about 0.036 from the k-points and how they are summed.", "In meV per magnetic atom, the energy along a less that along c is made of −0.072 from spin–orbit coupling in second variation with smearing, +0.005 from removing the smearing and −0.028 from the dipolar fields between the atoms (without a sample's shape). Half the change in each element's spin–orbit energy is Ba −0.052, Mn +0.050, Cu −0.042, As −0.026. That splits what two elements cause together equally between them, and would add up to the first part if second order were exact.", "Orbital moments are means over a site's atoms, projected on orthogonalised (Löwdin) atomic orbitals, in second variation, and positive where parallel to the atom's spin.", "As a magnet it has no easy axis, and so no magnetic hardness.", "The dipolar part is summed over the spin density of the run without spin–orbit coupling. It leaves out each atom's field on itself, taking an atom to be all the points that lie nearest to it. With touching spheres as the atoms, it would be −0.023 meV per magnetic atom, in place of −0.028.", "In its projected form, r²SCAN sees the spin density only along the direction that is being tested, so a tilt of the spins away from that direction has no exchange field.", "The finest k-mesh has 3,888 points. The directions' energies are summed on it by tetrahedra, which have no smearing but converge more slowly with the k-mesh. The density, the spin and orbital moments and the elements' shares have a Gaussian smearing of 0.1 eV. The PAW data and the cutoff, of 528 eV, are the defaults of the DFT code."]}, "run_times": {"this_property": ["r²SCAN single point (5 atoms, 486 k-points, spin-polarised): 32 s on 4 vCPUs (Intel Xeon).", "NumPy and SciPy, dipolar sum over the spin density: 3 s on 4 vCPUs (Intel Xeon).", "r²SCAN single point with force-theorem magnetic anisotropy, continued from the converged state (5 atoms, 486 k-points, 3,888-point k-mesh for the non-self-consistent bands, spin-polarised): 3.8 min on 4 vCPUs (Intel Xeon).", "Together these used 17 vCPU-minutes."]}}